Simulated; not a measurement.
{"formula": "Y8C3Se3S", "space_group": "R-3m", "property": "optical response and colour of a metal", "method": {"name": "r²SCAN", "program": "dft", "known_error": "In our tests on 21 metals, its reflectance near 633 nm missed the measured one by 4 percentage points in the median, but by 19 to 28 in copper, TiN and AuAl₂, and in an earlier test by 38 in VN."}, "notes": ["The spectrum is that of independent particles, without local fields or spin–orbit coupling. The free electrons' damping isn't calculated, but taken as 0.1 eV. The transitions between bands are smeared by 0.1 eV, and their lifetimes, which would smooth peaks and dips, are left out.", "A reflectance is a flat surface's at normal incidence, and the colour is that of its mirror reflection in daylight. They and ε are means over polarisations. The film is free-standing and has that mean ε, and the sunlight is AM1.5G. The sphere is far smaller than the wavelength, and a value for a range is a mean over photon energy.", "The lowest plasmon is taken as the first energy at which ε₁ rises through zero with an ε₂ under 2, or under 5 if that zero is sharp. The strongest peak of energy loss can lie far higher. Over 8 eV ε₁ often grazes zero, so the plasmon can be many eV wide, and another zero could have counted. Its energy hasn't been tested against measurement."], "structure": {"cell": {"a": 7.585, "c": 19.359}, "sites": [["Y", "6c", 0, 0, 0.2346], ["Y", "18h", 0.1545, 0.8455, 0.0946], ["C", "9d", 0.5, 0, 0.5], ["Se", "9e", 0.5, 0, 0], ["S", "3b", 0, 0, 0.5]], "relaxed_in": "r²SCAN", "starting_structure": "a calculated one from the Alexandria database"}, "values": {"unscreened_plasma_energy_of_free_electrons_eV": 2.56, "least_unscreened_plasma_energy_over_polarisations_eV": 2.11, "polarisation_of_plasmon_and_onset": "across c", "lowest_plasmon_eV": 16.49, "interband_onset_eV": null, "reflectance_percent": {"450 nm": 30, "550 nm": 31, "633 nm": 33, "650 nm": 32}, "permittivity_at_633_nm": {"ε1": 6.7, "ε2": 8.3}, "interband_ε2": {"0.5 eV": 20, "0.75 eV": 11, "1 eV": 7.9, "1.25 eV": 6.5, "1.5 eV": 4.4, "2 eV": 8.5, "3 eV": 5.8, "5 eV": 7.3}, "colour_CIELAB": {"L*": 63, "a*": 1, "b*": 4, "C*": 4}, "sunlight_absorbed_by_an_opaque_piece_percent": 66, "daylight_through_a_10_nm_film_percent": 48, "width_of_hyperbolic_range_eV": 0.0, "absorption_of_a_small_sphere_in_water_um2_per_um3": {"400 to 700 nm": 16, "700 to 1350 nm": 9.2}, "mean_interband_ε2_from_800_to_2500_nm": 8.9}, "ground_state": {"method": "r²SCAN", "program": "dft", "energy_above_hull_meV_per_atom": 10, "magnetic_order": "none"}, "notes_on_the_results": {"notes": ["The free electrons' plasma energy is 2.56 eV (2.8 across c and 2.1 along c). The plasmon is given for light polarised across c, where the crystal conducts best. That polarisation's ε₁ first rises through zero at 1.01 eV, but with an ε₂ of 9.1 that is too damped to count as a plasmon. The lowest zero that is sharp, or has little loss, is the plasmon at 16.49 eV.", "Up to 8 eV, the mean ε₂ of the transitions between bands has local peaks of 8.4 at 2.0 eV and 7.8 at 5.5 eV. For light polarised across c, the ε₂ of the transitions between bands is already over 1 at 0.3 eV, the lowest energy that is looked at, so no onset is given. A clear window, in which it stays under 1 just above the plasmon, is looked for only where the plasmon lies under 5 eV.", "At 633 nm, depending on the polarisation, it reflects 35% across c and 29% along c, a contrast of 7 points by the unrounded values.", "Between 0.5 and 5 eV, a small sphere of it in water absorbs with its most prominent peak at 1.25 eV, where its cross-section for each volume is 13 μm² per μm³ and ε is 0.57 + 7.8i for the polarisation that absorbs most. By 5 eV that cross-section has risen further, to 34. The sphere's plasmon needs ε₁ near −3.5 and a small ε₂.", "From 0.86 eV to 1.00 eV, ε₁ is negative for one polarisation and positive for another. But to count as hyperbolic it has to be larger in size than ε₂ in both, and no such range is 0.05 eV wide. Within that stretch it comes nearest at 0.96 eV, where ε is −1.4 + 9.8i across c and 1.2 + 7.9i along c."]}, "run_times": {"this_property": ["r²SCAN single point with independent-particle optics (15 atoms, 6×6×6 k-mesh, 210 bands, k·p interpolation between the k-points): 2.1 min on 4 vCPUs (AMD EPYC)."]}}